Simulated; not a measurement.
{"fragment": "CH2CO", "formula": "C2H2O", "face": "CoSi₂(111)", "about": "Part of a network of reactions for the thermal atomic layer deposition of CoSi2 on itself. The slab was cut from the crystal at rev-vdW-DF2's lattice (a = 5.349 Å), and is 10.7 Å thick, with its lowest 50% of atoms held and Si outermost. In rev-vdW-DF2 it had the lowest surface energy of 18 endings of 9 low-index faces that aren't polar, each in its smallest cell, at chemical potentials midway between those of the film's equilibria with its two neighbouring solids. In rev-vdW-DF2's tests of this slab with Cl, CO and an adatom, a finer k-mesh than the energies' moved an energy of adsorption by up to 0.02 eV (1.6%), a wider cell (where the site was the same) by 0.01 eV (1.2%), and more held layers by 0.09 eV (7.5%), where the percentages are of those energies' mean size.", "method": "Plane-wave PAW DFT. rev-vdW-DF2 made the structures and vibrations, from starts that learned potentials proposed, and r²SCAN+rVV10, optB88-vdW and RPBE are single points on those structures. optB88-vdW is close kin to rev-vdW-DF2, so their agreement shows little, and RPBE has no dispersion, so it binds large fragments too weakly. A star marks what is adsorbed. Each fragment is alone in its cell on a clean face, where a film that grows is crowded and rough. Energies are electronic, with no zero-point energy unless they say so. The slab is Co36Si72, with its lowest 54 atoms held, in a cell of 1.12 nm² by 27.5 Å, with a dipole correction. Its k-mesh is 2×2 shifted for structures and 3×3 shifted for energies, which are extrapolated from a Gaussian smearing of 0.2 eV. Each energy had a search for lower electronic states. rev-vdW-DF2's also tested for a magnet, and the other methods have spin only where it found one. Free molecules and solids were relaxed in rev-vdW-DF2 too, in cells and meshes of their own, and each method has one cutoff for them and the slab. Atoms count as bonded within 1.22 times the sum of their covalent radii plus 0.1 Å, and hollows of different stacking aren't told apart. Wavenumbers are with the slab held still, so by the reduced mass the stretch of a bond to one of its atoms is too low, by up to about half where that atom is much the lighter.", "search": "The learned potential PET-MAD relaxed 112 starts, which were made by docking it at random sites. It then tried 64 changes to the lowest. Another learned potential relaxed 144 more starts. DFT relaxed 3 of the proposed structures.", "known_errors": ["Against 9 binding energies of H, O and small molecules on Ru, Rh and Ir, derived from measurements, the mean absolute error was 0.33 eV (29% of the mean size) in rev-vdW-DF2, 0.49 (43%) in r²SCAN+rVV10, 0.33 (29%) in optB88-vdW and 0.29 (25%) in RPBE. In rev-vdW-DF2, all of them were too strong. RPBE's error is mostly that of NH₃ and two alkanes, which it binds too weakly or not at all. In rev-vdW-DF2, 7 differences between them of over 0.2 eV (0.61 on average) were 25% off, and 100% had the right sign. So rev-vdW-DF2 missed our pass mark (0.2 eV and 25%, with differences under 50% off and 85% right in sign). Trends between faces are barely tested. No measured case had a halogen, a precursor or a large ligand, or was on Mo or a compound.", "A random 75 early fragments were searched again, about three times as hard and from another seed. In rev-vdW-DF2 that found a state over 0.1 eV lower (3% of a mean formation energy) in 6 of them, by at most 0.8 eV. The larger ones among them had had about 50 to 65 starts on PET-MAD, where later ones have 112."], "adsorption_energy_eV": {"reaction": "CH2CO(g) → CH2CO*", "rev-vdW-DF2": -1.72, "r²SCAN+rVV10": -2.03, "optB88-vdW": -1.64, "RPBE": -0.92, "range": "1.11 eV, 70% of their mean size (0.39 eV without RPBE)", "signs": "agree"}, "formation_energy_eV": {"reaction": "2 CH4(g) + H2O(g) → CH2CO* + 4 H2(g)", "rev-vdW-DF2": 2.15, "r²SCAN+rVV10": 2.26, "optB88-vdW": 2.14, "RPBE": 3.03, "range": "0.89 eV, 37% of their mean size (0.12 eV without RPBE)", "signs": "agree"}, "desorption": {"about": "Whole, by detailed balance with an ideal gas, assuming that every collision sticks with no barrier, on 15 sites a nm². It may react sooner. The adsorbate's atoms vibrate harmonically on a rigid slab, with imaginary modes and those under 50 cm⁻¹ raised to that, which understates the entropy of what is loosely bound.", "°C": [200, 300, 400], "rev-vdW-DF2_zero_point_change_on_adsorbing_eV": 0.09, "free_energy_of_adsorption_at_10_Pa_eV": {"rev-vdW-DF2": [-0.31, -0.03, 0.25], "r²SCAN+rVV10": [-0.62, -0.34, -0.06], "optB88-vdW": [-0.23, 0.05, 0.33], "RPBE": [0.49, 0.77, 1.05]}, "log10_rate_constant_per_s": {"rev-vdW-DF2": [0.8, 3.8, 5.9], "r²SCAN+rVV10": [-2.5, 1.1, 3.6], "optB88-vdW": [1.6, 4.5, 6.5], "RPBE": [9.3, 10.8, 11.9], "range": [11.8, 9.7, 8.3], "range_without_RPBE": [4.1, 3.4, 2.9]}}, "in_rev-vdW-DF2": {"bonded": "C to 1 Si; C to 1 Co and 2 Si; O to 1 Si", "bonds_to_the_slab_Å": {"C1–Si(s)": [2.01], "C4–Co(s)": [1.88], "C4–Si(s)": [2.34, 2.38], "O5–Si(s)": [1.8]}, "own_bonds_Å": {"C1–H2": 1.1, "C1–H3": 1.1, "C1–C4": 1.45, "C4–O5": 1.32}, "bader_charge_e": -1.24, "bader_charges_e": {"C1": -0.5, "H2": 0.06, "H3": 0.07, "C4": 0.41, "O5": -1.26}, "work_function_eV": {"clean": 5.15, "with_it": 4.89}, "d_band_centre_of_the_bonded_atoms_when_clean_eV": -1.26, "largest_move_of_a_slab_atom_Å": 0.11, "wavenumbers_cm-1": "158 182 250 382 422 512 624 707 926 971 1108 1253 1380 2967 3047", "poses_and_their_eV_above_it_on_the_structures_mesh": [["C to 1 Si; C to 1 Co and 2 Si; O to 1 Si", 0.0], ["C to 1 Co and 1 Si (×2); O to 1 Si", 0.33], ["C to 1 Si; C to 1 Co and 1 Si; O to 1 Si", 0.36]], "structure_Å": "C1 0.00 0.00 1.89; H2 0.03 -0.67 2.76; H3 0.54 0.95 2.04; C4 -1.27 0.15 1.19; O5 -2.35 -0.47 1.64; Si(s) 0.73 -0.54 0.10; Co(s) -1.24 0.62 -0.62; Si(s) -3.17 -0.56 0.04"}, "run_times": ["a search for a fragment's poses with the learned potential PET-MAD (113 atoms): 876 s on 16 vCPUs (AMD EPYC).", "relaxations with a learned potential, and not DFT (113 atoms): 8 s on one shared H100.", "rev-vdW-DF2 relaxation of a slab, 4 runs (108 to 113 atoms): 32 to 130 s each on 16 vCPUs (AMD EPYC).", "rev-vdW-DF2 single point on a slab, with a search for lower electronic states, 3 runs (108 to 113 atoms): 19 to 411 s each on 16 vCPUs (AMD EPYC).", "r²SCAN+rVV10 single point on a slab, with a search for lower electronic states, 2 runs (108 to 113 atoms): 115 to 213 s each on 16 vCPUs (AMD EPYC).", "optB88-vdW single point on a slab, with a search for lower electronic states, 2 runs (108 to 113 atoms): 45 to 78 s each on 16 vCPUs (AMD EPYC).", "RPBE single point on a slab, with a search for lower electronic states, 2 runs (108 to 113 atoms): 34 to 68 s each on 16 vCPUs (AMD EPYC).", "rev-vdW-DF2 force constants of an adsorbate by finite differences in the DFT code (113 atoms): 607 s on 16 vCPUs (AMD EPYC)."]}